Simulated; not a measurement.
{"formula": "ZrRhBi", "space_group": "F-43m", "property": "Raman spectrum", "method": {"name": "harmonic modes at Γ, from force constants, Born charges and Raman tensors by perturbation theory in r²SCAN, with Placzek's formula for a powder's areas at 532 nm and 300 K, off resonance", "program": "The DFT code, with our own scripts for the modes, their symmetries and their areas", "known_error": "In our tests on 40 insulators, half of 110 measured Raman lines were met within 1.4%, and nine in ten within 7%; the line of largest area was the one that is measured strongest in 8 of 10 crystals (whose spectra we took from memory), and no efficiency was set against a measured one."}, "notes": ["Strongest means of largest area. Widths aren't calculated, and a narrow line may stand taller.", "The vibrations are calculated without spin–orbit coupling, which can shift them with such heavy atoms.", "Stability away from Γ wasn't calculated."], "caution": "Some of these results are doubtful; see the notes after them.", "structure": {"cell": {"a": 6.406}, "sites": [["Zr", "4a", 0, 0, 0], ["Rh", "4c", 0.25, 0.25, 0.25], ["Bi", "4b", 0.5, 0.5, 0.5]], "relaxed_in": "r²SCAN", "starting_structure": "a calculated one, made by putting other elements into a structure from the Materials Project or the Crystallography Open Database and relaxing it with the learned potential PET-OMat"}, "values": {"lines_allowed_by_symmetry": 2, "strongest_line_cm-1": 192, "strongest_line_percent_of_area": 99, "strongest_line_efficiency_1e-9_per_cm_per_sr": 11000, "total_efficiency_1e-9_per_cm_per_sr": 11000, "lines": [{"frequency_cm-1": 159, "symmetry": "T2", "area_percent_of_strongest": "<1", "kinetic_energy_and_motion": "Bi 47%, Zr 34%, Rh 18%"}, {"frequency_cm-1": 192, "symmetry": "T2", "area_percent_of_strongest": 100, "kinetic_energy_and_motion": "Rh 56%, Zr 43%"}], "optical_modes_by_where_symmetry_allows_them": {"Raman and infrared": "2T2"}, "mean_electronic_permittivity": 17.29}, "ground_state": {"method": "r²SCAN", "program": "dft", "energy_above_hull_meV_per_atom": 0, "magnetic_order": "none"}, "notes_on_the_results": {"notes": ["With a least direct gap of only 1.47 eV in r²SCAN, the Raman strengths are rough, and in our test a gap of 1.2 eV gave ZnO the wrong strongest line. They grow fast as a gap narrows, so any error in the gap shows in them, and a laser of 2.33 eV that is near the real gap, or above it, gives other strengths, by resonance.", "Polar modes are given at their transverse frequencies, with only the Raman area that is scattered within about 15 cm⁻¹ of those. Their longitudinal and oblique waves scatter at other frequencies, up to 226 cm⁻¹, and are left out of the lines, the total and the shares.", "The remaining notes are on the crystal's structure and ground state.", "Spin–orbit coupling narrows the gap in r²SCAN little, if at all. In our tests on such compounds of Pb, Bi or Po, that gap was typically 20 to 30% narrower than HSE06's, which may itself be too wide."]}, "run_times": {"this_property": ["r²SCAN DFPT Γ-point phonons, permittivity and Born charges with their ground state (3 atoms, 7×7×7 k-mesh, further k-points of its own for the field's response): 22 s on 4 vCPUs (Intel Xeon 6975P-C).", "r²SCAN DFPT Raman tensors and χ⁽²⁾ with their ground state (3 atoms, 5×5×5 k-mesh, 8×8×8 k-mesh for the density and further k-points of its own for the field's response): 40 s on 16 vCPUs (AMD EPYC).", "Together these used 12 vCPU-minutes."]}}